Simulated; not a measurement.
{"title": "Selective deposition: HfCl₄ [hafnium tetrachloride] on a layer of the inhibitor BuCHCH₂ [1-hexene] on bare Cu(111)", "layer": {"each_molecule_binds_by": "BuCHCH₂ → C₆H₁₁* + ½ H₂", "molecules_in_the_full_cell": 4, "molecules_per_nm2": 2.7, "note": "The layer is taken as given here, whether or not it would form and last at a process's temperature."}, "notation": "A star marks what is bound to the surface, and an inhibitor's group is written as its formula in square brackets.", "series": [{"series": "Selective deposition: HfCl₄ [hafnium tetrachloride] on a layer of BuCHCH₂ [1-hexene] on each surface", "what_changes": "the surface"}, {"series": "Selective deposition: each precursor on a layer of BuCHCH₂ [1-hexene] on bare Cu(111)", "what_changes": "the precursor"}, {"series": "Selective deposition: HfCl₄ [hafnium tetrachloride] on a layer of each inhibitor on bare Cu(111)", "what_changes": "the inhibitor"}], "method": {"slab": "The slab was cut from the bulk crystal, with 4 atomic layers. The lowest 2 are held at the bulk's places. Its pattern was then repeated in a wider cell. Learned potentials proposed the layer's packing. For this record DFT relaxed all but the 54 held atoms of the slab's 176 (Cu₁₀₈C₂₄H₄₄), in a periodic cell of 13.08 by 13.08 Å at 120° (1.48 nm²) that is 27.5 Å high. Those atoms and that height are the full layer's.", "dft": "Plane-wave PAW DFT, with a cutoff of 510 eV (around which the plane waves fade out), a 2×2 mesh of k-points shifted from Γ by 0.5 and 0.5 of a step, Gaussian smearing of 0.2 eV and a dipole correction. Each gas is one molecule in a box, at the same cutoff. Structures were converged on r²SCAN+rVV10's own forces, to 0.05 eV/Å, or at worst 0.1, unless a doubt says otherwise, by our optimiser, in which a learned potential only chooses the next point. Each energy is then a single point with a search for lower electronic states, magnetic ones included. The values in optB88-vdW and rev-vdW-DF2 are such single points on r²SCAN+rVV10's structures, and not those methods' own minima or saddles.", "search": "The structures were proposed by the potential PET-MAD (PET-MAD-S 1.6, learned from r²SCAN without spin), with D3(BJ) added. For binding, the whole precursor was dropped on the layer from up to 32 starts, and the lowest were briefly annealed with the layer. A reaction's own start counts as bound too, unless the potential's way in to it has a hump that would hinder it. A lower start behind such a hump is noted, or listed as a reaction if it binds by over 1.8 eV. Each search's energies count from the lowest, in DFT, of a few forms of the layer alone, among them any lower one that it had itself made. These reactions were searched, unless a note says otherwise: the sort that is fastest on the clean face and up to two others, at the roomiest places that the layer leaves, and the likeliest of a few sorts of attack on the inhibitor. For each, the precursor was lowered into the layer from up to 32 starts, held with its bonds half made, and annealed. The lowest structures were climbed to saddles, or scanned along those bonds. Where the top was low, the precursor was also drawn back out by stages, to look for a higher point on its way in. DFT then converged the best path's top and its products, but didn't follow the path between them. A saddle has a negative curvature in DFT along the reacting bonds, and may have soft unstable motions besides. Where none was reached, the top is a structure that springs held, without the springs' energy, which can lie above or below the true saddle. Where the way in has a top too, the values are for the one whose free energy at 500 K is estimated to be higher, and each rate takes whichever is higher by its own method and temperature. A second learned potential also annealed some of the best structures, and its structure is used where DFT found that clearly lower. A lower pose or path, or another reaction altogether, may exist.", "states": "All of these are r²SCAN+rVV10's, unless a key names another method. An atom's number is its place in the cell, and a bonded neighbour is any atom within about 1.3 times the sum of the covalent radii, which at a saddle can be a mere contact. Energies count from the surface before the step, with any arriving gas far away. The dipole is the whole cell's, and is positive where its positive end is on top. The room above a site is the mean distance to the inhibitors' nearest heavy atom from points 1.5, 3 and 4.5 Å above it, each counted up to 6 Å. Positions are those of the precursor and the atoms that hold it, with the vacuum along +z.", "rates": "Rates are by transition-state theory, from each named method's energies on r²SCAN+rVV10's structures, with a value for each temperature. The spread is the range of the methods' logarithms. rev-vdW-DF2 and optB88-vdW are close kin, so their agreement shows little. Gases are ideal, with their translation, rigid rotation, symmetry number and spin. Vibrations from the clean face are r²SCAN+rVV10's harmonic ones for the same sort of state without the inhibitor, so they leave out any entropy that crowding takes. Estimated vibrations come from a rule of ours, which turns a gas's rigid motions into soft vibrations and is fitted to calculated ones, so their prefactors are only typical ones. On 919 calculated states, most of them outside that fit, it misses the free energy's thermal part by 12% on average (about 13-fold in a rate at 280 °C), and by far more with bulky ligands, so it's shifted to match a like calculated state where there is one. Every site is taken to cover 0.2 nm², to match the calculated one, to ignore its neighbours and to trap each molecule that strikes it while it's empty. Desorption follows from that by detailed balance. “At once” marks a constant over kT/h, about 10¹³ s⁻¹, where this theory fails and no spread is given. A reaction's rate is how fast an unreacted site is converted for good, if that were its only reaction. A product can fall back until its by-product leaves, or until a further step uses it up, which is assumed to take a second. Only the time that a site spends unreacted is counted, so a rate can exceed that step's. The rate includes the wait for a molecule, so it can't exceed the collisions, and methods that all reach that limit may still differ on the barrier. Tunnelling, other conformers and a weakly bound molecule's free gliding are left out, so the spread isn't the whole error. These are single steps on an ideal face, and not rates of growth."}, "known_errors": ["This method's transition states missed our check against measurements: r²SCAN+rVV10 put 18 of 19, mostly of small molecules on silicon and metals, lower against the gas than experiments do, and was off by 0.38 eV on average (76% of their mean size, or 3.7 decades in a rate at 250 °C), and rev-vdW-DF2 by 0.30 eV (59%). A second check judged r²SCAN+rVV10's mean errors by pass marks that we fixed beforehand. Its measurements are mostly of small molecules, and its desorptions mostly of weakly bound ones, near 200 K. The 55 free-energy barriers to desorption from metals were 22% off, mostly too high, which passes, but is no better than guessing one value for all (rev-vdW-DF2 was 30% off, mostly too low, and misses). Without Au and Ag r²SCAN+rVV10's error is 32%, which would miss. The 31 on bare oxides and graphite were 18% off, which passes (rev-vdW-DF2 was 29% off, and misses). The 20 prefactors of desorption were 1.5 decades off, mostly too high, which only just passes, but is no better than guessing one value for all. The 16 free-energy barriers to a first reaction on metals were 26% off, mostly too low, which misses (rev-vdW-DF2 was 26% off, mostly too low, and misses). The 14 free-energy barriers to a layer's decomposition on metals were 51% off, mostly too high, which misses, and is no better than guessing one value for all (rev-vdW-DF2 was 50% off, and misses). The worst was four times too high, in a perfect layer that left its fragments no free site, and 3 more layers gave no value. The 10 chances that a precursor reacts at a collision were 4.2 decades off, too high in 8, which misses, and is no better than guessing one value for all (rev-vdW-DF2 was 4.0 decades off, too high in 8, and misses). About half of those references are our estimates from the dose that saturates a face, whereas the calculation is for its best site. The 12 chances that H₂ or CH₄ reacts at a collision with a metal were 1.6 decades off, too high in 12, which passes (rev-vdW-DF2 was 1.0 decades off, too high in 10, and passes). The 43 full layers' densities were 27% off, which misses. On metals the outcome was right for 42 of 43 molecules that react on heating, and 18 of 27 that leave whole, which misses. Another 5 of its slowest cases hadn't ended. No rate was checked for a precursor of Mo, Ru or Hf, on a native oxide, or for any precursor on a layer.", "The layer is one packing in a small periodic cell, on an ideal slab, and a missing molecule repeats in every cell. A real layer has a range of gaps, and boundaries and dirt, and can spread aside to make room. A co-reactant can also change it, as by hydrolysing a silane's remaining ligands. So these numbers don't say whether a real film grows. No barrier in a layer has been checked against a measurement.", "Forty cases on layers were searched again, from another seed and with twice the effort. In r²SCAN+rVV10, 76 bound states moved by 0.06 eV on average (5% of the binding), and three were lower by 0.2 to 0.9 eV. 126 reactions' tops moved by 0.15 eV (13% of their mean distance from the gas's level): 12 were lower by 0.2 to 1.3 eV, and 14 higher by 0.2 to 1.0. So the fastest rate at 250 °C moved over a hundredfold on 17 of 75 faces. Both searches share their potentials and their rules for sites, and can miss the same path.", "Outside the rates, energies are electronic ones, extrapolated to no smearing, with no zero-point, thermal or entropy terms and no spin–orbit coupling. They hold for this slab and coverage, and the slab's size wasn't varied for this case.", "These are calculated steps on ideal slabs, and no forecast of whether or where a film grows, even where the methods agree. A rule that we built on such steps called 22 of 50 published cases of selective deposition rightly (44%), where always saying “no selectivity” gets 25."], "on_the_full_layer": {"the_layer_alone": {"room_above_the_roomiest_site_Å": 2.9, "work_function_eV": 3.57, "dipole_e_Å": 1.14}, "binding": {"value": {"quantity": "adsorption energy of the whole precursor, which is negative where it binds", "eV": {"r²SCAN+rVV10": -0.63, "optB88-vdW": -0.74, "rev-vdW-DF2": -0.52}, "agreement": "The slab's 3 methods with dispersion agree on the sign, and span 0.22 eV, or 35% of r²SCAN+rVV10's value."}, "held_by": "no bond or hydrogen bond, going by distances", "shortest_distances_Å": {"its Hf to an inhibitor's H": 3.09}, "height_of_its_Hf_above_the_undisturbed_layer's_highest_heavy_atom_Å": 0.5, "bader_charge_of_the_bound_molecule_e": -0.02}, "reactions": [{"sort": "scission of its Hf–Cl bond", "equation": "HfCl₄ → HfCl₃* + Cl*"}], "not_searched": ["No attack on the inhibitor was searched, since none of the usual sorts suits it and this precursor."], "rates": {"celsius": [150, 250, 350], "gas_pressure_Pa": 10, "log10_collisions_with_a_site_per_second": [4.2, 4.1, 4.1], "the_whole_molecule": {"vibrations": "estimated", "entropy_of_adsorption_J_per_mol_K_at_250_C_and_1_bar": -164, "desorption": {"log10_prefactor_per_second_at_250_C": 16.5, "arrhenius_activation_energy_eV_at_250_C": {"r²SCAN+rVV10": 0.51, "rev-vdW-DF2": 0.4, "optB88-vdW": 0.63}, "log10_rate_constant_per_second": {"r²SCAN+rVV10": [10.3, 11.5, 12.3], "rev-vdW-DF2": [11.6, 12.6, "at once"], "optB88-vdW": [9.0, 10.4, 11.4], "spread": [2.6, 2.2, null]}}, "log10_share_of_sites_taken_if_it_did_not_react": {"r²SCAN+rVV10": [-6.2, -7.4, -8.2], "rev-vdW-DF2": [-7.5, -8.5, -9.1], "optB88-vdW": [-4.8, -6.3, -7.3], "spread": [2.7, 2.2, 1.8]}}, "reactions": [{"equation": "HfCl₄ → HfCl₃* + Cl*"}]}}, "on_the_layer_with_one_molecule_missing": {"the_layer_alone": {"room_above_the_roomiest_site_Å": 4.3, "work_function_eV": 3.72, "dipole_e_Å": 1.02}, "binding": {"doubts": ["Some of these results are doubtful; see the notes after them."], "value": {"quantity": "adsorption energy of the whole precursor, which is negative where it binds", "eV": {"r²SCAN+rVV10": -1.59, "optB88-vdW": -1.33, "rev-vdW-DF2": -1.17}, "agreement": "The slab's 3 methods with dispersion agree on the sign, and span 0.42 eV, or 26% of r²SCAN+rVV10's value."}, "held_by": "bonding of its Hf to the face's Cu and bonding of its Cl to the face's Cu", "shortest_distances_Å": {"its Hf to the face's Cu": 2.76}, "height_of_its_Hf_above_the_undisturbed_layer's_highest_heavy_atom_Å": -2.7, "bader_charge_of_the_bound_molecule_e": -0.35, "notes_on_the_results": {"doubts": ["The search moved inhibitors by up to 2.3 Å across the face, and the energies include that. No barrier to those moves was calculated, so the layer may block more than this shows."]}}, "reactions": [{"sort": "scission of its Hf–Cl bond", "equation": "HfCl₄ → HfCl₃* + Cl*", "outcome": "DFT converged a saddle, which in the learned potential leads from the whole precursor to the products.", "doubts": ["Some of these results are doubtful; see the notes after them."], "values": [{"quantity": "energy of the saddle, from the layer and the gas apart", "eV": {"r²SCAN+rVV10": -1.43, "optB88-vdW": -1.12, "rev-vdW-DF2": -0.97}, "agreement": "The slab's 3 methods with dispersion agree on the sign, and span 0.46 eV, or 32% of r²SCAN+rVV10's value."}, {"quantity": "barrier, from the bound precursor to the saddle", "eV": {"r²SCAN+rVV10": 0.16, "optB88-vdW": 0.21, "rev-vdW-DF2": 0.19}, "agreement": "The slab's 3 methods with dispersion span 0.05 eV, or 31% of r²SCAN+rVV10's value."}, {"quantity": "that top less the same reaction's on the clean face, each from its own reactants apart, in its own cell and at its own best site, which needn't be the same one", "eV": {"r²SCAN+rVV10": -0.32, "optB88-vdW": -0.42, "rev-vdW-DF2": -0.34}, "agreement": "The slab's 3 methods with dispersion agree on the sign, and span 0.10 eV, or 31% of r²SCAN+rVV10's value."}, {"quantity": "reaction energy with all the products on the surface, from the layer and the gas apart", "eV": {"r²SCAN+rVV10": -1.45, "optB88-vdW": -1.1, "rev-vdW-DF2": -0.97}, "agreement": "The slab's 3 methods with dispersion agree on the sign, and span 0.48 eV, or 33% of r²SCAN+rVV10's value."}], "states": [{"state": "the reaction's top", "energy_eV": -1.43, "lengths_Å": {"Hf160–Cl161": 3.37, "Hf160–Cu87": 2.96, "Cl161–Cu85": 2.35}, "height_of_its_Hf_above_the_undisturbed_layer's_highest_heavy_atom_Å": -2.7, "bonded_neighbours_Å": {"Cu85": "Cl161 2.35, 9 Cu at 2.46 to 2.60, Hf160 3.04", "Cu87": "9 Cu at 2.47 to 2.53, Hf160 2.96", "Hf160": "Cl163 2.34, Cl164 2.35, Cl162 2.35, Cu84 2.55, Cu87 2.96, Cu85 3.04", "Cl161": "Cu85 2.35, Cu107 2.35"}, "bader_charges_e": {"Cu85": 0.05, "Cu87": -0.08, "Hf160": 2.17, "Cl161": -0.6}, "work_function_eV": 4.21, "dipole_e_Å": 0.61}, {"state": "the products on the surface", "energy_eV": -1.45, "lengths_Å": {"Hf160–Cl161": 3.85, "Hf160–Cu87": 3.04, "Cl161–Cu85": 2.37}, "height_of_its_Hf_above_the_undisturbed_layer's_highest_heavy_atom_Å": -2.7, "bonded_neighbours_Å": {"Cu85": "Cl161 2.37, 9 Cu at 2.46 to 2.62, Hf160 3.27", "Cu87": "9 Cu at 2.46 to 2.56, Hf160 3.04", "Hf160": "Cl163 2.33, Cl164 2.34, Cl162 2.35, Cu84 2.51, Cu87 3.04, Cu86 3.18, Cu85 3.27", "Cl161": "Cu107 2.32, Cu85 2.37, Cu105 2.54"}, "bader_charges_e": {"Cu85": 0.09, "Cu87": -0.04, "Hf160": 2.16, "Cl161": -0.58}, "work_function_eV": 4.18, "dipole_e_Å": 0.64}], "positions_Å": {"the reaction's top": "Cu84 0.71 3.76 12.06; Cu85 2.85 4.97 12.19; Cu87 2.88 2.50 12.15; Cu107 5.09 6.30 12.14; Hf160 1.45 3.58 14.50; Cl161 3.85 5.91 14.11; Cl162 3.39 2.53 15.29; Cl163 0.86 5.51 15.68; Cl164 -0.19 2.16 15.38"}, "notes_on_the_results": {"doubts": ["The search moved inhibitors by up to 2.6 Å across the face, and the energies include that. No barrier to those moves was calculated, so the layer may block more than this shows."]}}], "not_searched": ["No further reaction was searched, since in the learned potential the precursor reacts freely with the face itself."], "rates": {"celsius": [150, 250, 350], "gas_pressure_Pa": 10, "log10_collisions_with_a_site_per_second": [4.2, 4.1, 4.1], "the_whole_molecule": {"vibrations": "estimated", "entropy_of_adsorption_J_per_mol_K_at_250_C_and_1_bar": -171, "desorption": {"log10_prefactor_per_second_at_250_C": 16.8, "arrhenius_activation_energy_eV_at_250_C": {"r²SCAN+rVV10": 1.53, "rev-vdW-DF2": 1.1, "optB88-vdW": 1.27}, "log10_rate_constant_per_second": {"r²SCAN+rVV10": [-1.4, 2.1, 4.4], "rev-vdW-DF2": [3.7, 6.2, 7.9], "optB88-vdW": [1.7, 4.6, 6.6], "spread": [5.1, 4.1, 3.5]}}, "log10_share_of_sites_taken_if_it_did_not_react": {"r²SCAN+rVV10": [0.0, 0.0, -0.5], "rev-vdW-DF2": [-0.1, -2.1, -3.8], "optB88-vdW": [0.0, -0.6, -2.5], "spread": [0.1, 2.1, 3.3]}}, "reactions": [{"equation": "HfCl₄ → HfCl₃* + Cl*", "note": "By r²SCAN+rVV10 at 150 °C its product mostly falls back, so its rate rests on the assumed further step, and would be higher if that is quicker, as when its parts move apart on the metal or one of them desorbs.", "vibrations": "from the clean face and estimated", "over_its_transition_state_from_the_bound_molecule": {"log10_prefactor_per_second_at_250_C": 13.1, "arrhenius_activation_energy_eV_at_250_C": {"r²SCAN+rVV10": 0.21, "rev-vdW-DF2": 0.24, "optB88-vdW": 0.25}, "log10_rate_constant_per_second": {"r²SCAN+rVV10": [10.7, 11.1, 11.5], "rev-vdW-DF2": [10.3, 10.8, 11.2], "optB88-vdW": [10.1, 10.7, 11.1], "spread": [0.6, 0.4, 0.4]}}, "log10_reverse_rate_constant_per_second": {"r²SCAN+rVV10": [12.0, 12.1, 12.1], "rev-vdW-DF2": [12.3, 12.3, 12.3], "optB88-vdW": [12.4, 12.4, 12.4], "spread": [0.4, 0.3, 0.3]}, "log10_rate_of_first_reaching_its_product_per_site_per_second": {"r²SCAN+rVV10": [4.2, 4.1, 4.1], "rev-vdW-DF2": [4.2, 4.1, 4.1], "optB88-vdW": [4.2, 4.1, 4.1], "spread": [0.0, 0.0, 0.0]}, "log10_rate_per_site_per_second": {"r²SCAN+rVV10": [-1.4, -0.9, -1.2], "rev-vdW-DF2": [-2.1, -3.6, -4.9], "optB88-vdW": [-2.3, -2.4, -3.8], "spread": [0.9, 2.7, 3.7]}}]}}, "run_times": ["annealing of the layer with the learned potential PET-MAD and D3(BJ), 2 runs (159 to 176 atoms): 923 to 1,181 s each on 16 vCPUs (AMD EPYC).", "search for the precursor's poses on the layer with the learned potential PET-MAD and D3(BJ), 2 runs (164 to 181 atoms): 832 to 1,038 s each on 16 vCPUs (AMD EPYC).", "search for the precursor's reaction in the layer with the learned potential PET-MAD and D3(BJ), 2 runs (164 to 181 atoms): 4,121 to 5,274 s each on 16 vCPUs (AMD EPYC).", "r²SCAN+rVV10 relaxation of a molecule in the DFT code, with the learned potential PET-MAD choosing the steps (5 atoms): 25 s on 8 vCPUs (AMD EPYC).", "r²SCAN+rVV10 single point of a molecule in the DFT code, with a search for lower electronic states (5 atoms): 30 s on 8 vCPUs (AMD EPYC).", "r²SCAN+rVV10 relaxation, with the learned potential PET-MAD choosing the steps, 13 runs (159 to 181 atoms): 106 to 975 s each on 16 vCPUs (AMD EPYC, Intel Xeon).", "anneals by molecular dynamics, and relaxations with a learned potential, and not DFT, 6 runs (164 to 181 atoms): 77 to 218 s each on one shared H100.", "r²SCAN+rVV10 single point, with a search for lower electronic states, 9 runs (159 to 181 atoms): 827 to 3,430 s each on 16 vCPUs (AMD EPYC, Intel Xeon).", "r²SCAN+rVV10 search for a saddle in the DFT code, with the learned potential PET-MAD choosing the steps, 3 runs (164 to 181 atoms): 1,077 to 3,074 s each on 16 vCPUs (Intel Xeon).", "r²SCAN+rVV10 held relaxation, with the learned potential PET-MAD choosing the steps (181 atoms): 627 s on 16 vCPUs (Intel Xeon).", "rev-vdW-DF2 single point, with a search for lower electronic states, 9 runs (159 to 181 atoms): 610 to 1,841 s each on 16 vCPUs (AMD EPYC, Intel Xeon).", "optB88-vdW single point, with a search for lower electronic states, 9 runs (159 to 181 atoms): 574 to 1,817 s each on 16 vCPUs (AMD EPYC, Intel Xeon).", "rev-vdW-DF2 single point of a molecule in the DFT code, with a search for lower electronic states (5 atoms): 24 s on 8 vCPUs (AMD EPYC).", "optB88-vdW single point of a molecule in the DFT code, with a search for lower electronic states (5 atoms): 24 s on 8 vCPUs (AMD EPYC)."]}